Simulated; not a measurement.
{"formula": "BaLaS2F", "space_group": "P4/nmm", "property": "refractive index and optical absorption", "method": {"name": "r²SCAN+rVV10 by independent particles, moved to HSE06's gap, without excitons, local fields, phonons or spin–orbit coupling", "program": "dft", "known_error": "In our tests on 54 crystals with direct gaps over 1.2 eV, it missed the refractive index measured below the gap by 3% on average, while Abbe numbers were about a quarter too high, and absorption near the edge was often only half the measured."}, "notes": ["r²SCAN+rVV10 misplaces the f levels of La, so the transitions from or to them are unreliable.", "The onsets share the error of HSE06's gap. In our tests on 150 semiconductors to which it gave 1 to 4 eV, HSE06 missed the measured gap by 0.3 eV on average, and was up to about 1 eV too narrow in ionic ones."], "caution": "Some of these results are doubtful; see the notes after them.", "structure": {"origin_choice": 2, "cell": {"a": 4.214, "c": 14.497}, "sites": [["Ba", "2c", 0.25, 0.25, 0.1072], ["La", "2c", 0.25, 0.25, 0.6208], ["S", "2c", 0.25, 0.25, 0.4071], ["S", "2c", 0.25, 0.25, 0.7996], ["F", "2a", 0.75, 0.25, 0]], "relaxed_in": "r²SCAN+rVV10", "starting_structure": "a calculated one from the Alexandria database"}, "values": {"refractive_index_at_long_wavelengths": 2.18, "electronic_permittivity": 4.75, "refractive_index_at_589_nm": 2.28, "refractive_index_at_589_nm_by_polarisation": {"across c": 2.23, "along c": 2.37}, "birefringence_at_long_wavelengths": 0.113, "birefringence_at_589_nm": 0.146, "abbe_number": null, "onset_of_direct_absorption_at_1_per_μm_eV": 3.01, "onset_above_band_gap_eV": 1.77, "onset_of_direct_absorption_at_10_per_μm_eV": 3.53, "direct_absorption_at_589_nm_per_μm": 0.47, "efficiency_of_an_ideal_solar_cell_0.5_μm_thick_by_direct_absorption_percent": 10.4}, "ground_state": {"method": "r²SCAN+rVV10", "program": "dft", "energy_above_hull_meV_per_atom": 115, "magnetic_order": "none"}, "notes_on_the_results": {"notes": ["Every transition is moved up by 0.48 eV, which makes the least direct gap 1.24 eV, as in HSE06. That is also its band gap.", "The transition across r²SCAN+rVV10's least direct gap, at Γ, is forbidden or nearly so: its Kane energy 2|p|²/m is under 0.01 eV. The first transition at that point whose mean Kane energy is 1 eV or more lies 1.84 eV higher.", "Direct absorption that is under 1 per μm, but can still matter in a thick piece, begins at the least direct gap of 1.24 eV.", "Some polarisation reaches 1 per μm at 3.00 eV, and at 3.45 eV all of them do, a spread of 0.45 eV. By axis, it is first reached at 3.00 eV across c and 3.45 eV along c.", "Up to 8 eV, the mean ε₂, smoothed by 0.1 eV, has peaks of 3.2 at 4.0 eV, 8.1 at 5.2 eV and 6.5 at 6.9 eV.", "Light of 589 nm lies above the direct gap, so the index there is the real part of a complex one, which we haven't tested and which can change fast with the wavelength. The mean index rises by 0.0780 from 656 to 486 nm, for an Abbe number of 16.4, which doesn't count, since the crystal absorbs at or near those wavelengths.", "Sunlight (AM1.5G) offers 37.9 mA/cm² above the band gap of 1.24 eV, of which a film 500 nm thick on a mirror, with no reflection at its front, absorbs 12.2. With only the radiative loss of a perfect absorber with that gap, a film's efficiency would be 10.4%.", "Spin–orbit coupling, which is left out, narrows the band gap by 0.05 eV, and may move the onsets by as much.", "The remaining notes are on the crystal's structure and ground state.", "At its size, the gap in r²SCAN+rVV10 is typically 20 to 40% too narrow, by our tests, and can be under half the real one."]}, "run_times": {"this_property": ["HSE06 single point with band energies (10 atoms, 98 k-points, bands at 2 k-points): 29 s on 16 vCPUs (AMD EPYC).", "r²SCAN+rVV10 single point with independent-particle optics, 2 runs (10 atoms, 144 k-points): 25 s (1 k-point for the optics, 50 empty bands) and 5.5 min (81 empty bands, k·p interpolation between the k-points) on 4 vCPUs (AMD EPYC).", "Together these used 31 vCPU-minutes."]}}